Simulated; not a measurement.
{"material": "Ni₂P on GaSb(001)", "family": "metallic compounds on III–V and II–VI semiconductors", "design": {"semiconductor": "GaSb", "face": "(001)", "contact": "Ni2P"}, "name": "Ni₂P on GaSb(001)", "semiconductor": "GaSb", "semiconductor_face": "(001)", "contact": "Ni2P", "contact_structure": "relaxed from COD 1537576", "contact_space_group": "P-62m", "spin": "none, so any magnetic order is left out", "terminating_element": null, "segregated_element": null, "method": "Periodic cells of alternating semiconductor and contact, each with two interfaces and its own orientation of the contact, which takes the strain. The learned potential PET-MAD chose each cell's endings and arrangement. Our DFT code then relaxed all but the semiconductor's middle in r²SCAN (PAW, 480 eV). A barrier joins r²SCAN's Fermi level to the bulk's HSE06 band edges through the electrostatic potential in that middle, with spin–orbit coupling in the valence edge. It and the interface energy are means of the cell's two interfaces. The interface energy is against the bulk semiconductor and the strained contact, whose strain energy is the learned potential's, at the chemical potentials given, which are in the middle of any range that is left free, and against the pure element for any added atoms. That with no reservoir has each cell at the potentials that favour it least, of those that the two crystals allow. A relaxation has settled once its forces are under 0.12 eV/Å and the next step promises under 0.03 eV, or once they are under 0.35 eV/Å and two steps have gained under 0.03 eV.", "check_against_measurements": {"summary": "This method failed its comparison with measurements on such contacts. Against 47 published barriers of cleanly laid contacts on III–V crystals, nearly all pure metals and two on an antimony-covered face, it was 0.30 eV off (root mean square), and 0.19 eV too low on average. The difference between two contacts on one crystal was 0.22 eV off, which is worse than the 0.17 eV of predicting none, though the difference between two semiconductors under one metal did beat that. These compounds, the ordered alloys and interface energies are unchecked. So these values are this method's, and aren't known to be a real contact's.", "properties": {}}, "notes": ["every interface is clean and at 0 K; the search lets the outer 3 to 4 Å of each crystal mix, which for a reactive metal can take up most or all of the contact, as that may be only 11 Å thick", "the search is short and can miss the lowest arrangement, and the barriers have no image lowering or band bending", "the k-mesh is shifted to leave out the zone's centre, so states at a band's very edge aren't sampled; a negative barrier means that the Fermi level lies in the band, and its size is rough", "VASP supplied the band edges' small steps from the k-mesh to the true extrema, and the spin–orbit shift"], "electron_barrier_eV": 0.46, "hole_barrier_eV": 0.08, "hse06_band_gap_eV": 0.54, "interface_energy_J_per_m2": 0.82, "interface_energy_with_no_reservoir_J_per_m2": 1.02, "values_are": "means over the cells", "cells_without_a_result": 0, "barrier_standard_error_eV": 0.07, "barrier_standard_error_is": "from the 0.14 eV by which such a contact's cells usually scatter", "chemical_potentials_against_the_elements_eV": {"Ga": -0.23, "Sb": -0.23, "Ni": -0.37, "P": -0.74}, "cells": [{"contact_face": "(10-11)", "contact_strains_percent": [5.5, 1.4], "area_angstrom2": 75.2, "formula": "Ga37Ni51P24Sb32", "electron_barrier_eV": 0.39, "hole_barrier_eV": 0.15, "interface_energy_J_per_m2": 0.74, "rough_electron_barriers_at_the_semiconductors_upper_and_lower_faces_from_the_field_in_its_middle_eV": [0.3, 0.48], "k_mesh": [4, 2, 1], "largest_force_eV_per_angstrom": 0.051, "relaxation_settled": true, "thickest_mixed_layer_angstrom": 0.6, "contact_atoms": 75, "contact_atoms_over_3.6_angstrom_from_the_semiconductors": 43, "structure_from_the_learned_potential": {"lattice_angstrom": [[4.336, 4.336, 0.0], [-8.672, 8.672, 0.0], [-0.203, 0.469, 37.533]], "species": ["Ni", "Ni", "Ni", "Ni", "Ni", "Ni", "Ni", "Ni", "P", "P", "Ni", "Ni", "P", "P", "P", "Ni", "P", "Ni", "Ni", "Ni", "Ni", "Ga", "Ga", "Ga", "Ga", "Sb", "Sb", "Sb", "Sb", "Ga", "Ga", "Ga", "Ga", "Sb", "Sb", "Sb", "Sb", "Ga", "Ga", "Ga", "Ga", "Sb", "Sb", "Sb", "Sb", "Ga", "Ga", "Ga", "Ga", "Sb", "Sb", "Sb", "Sb", "Ga", "Ga", "Ga", "Ga", "Sb", "Sb", "Sb", "Sb", "Ga", "Ga", "Ga", "Ga", "Sb", "Sb", "Sb", "Sb", "Ga", "Ga", "Ga", "Ga", "Sb", "Sb", "Sb", "Sb", "Ga", "Ga", "Ga", "Ga", "Sb", "Sb", "Sb", "Sb", "Ga", "Ga", "Ni", "Ga", "Ga", "Ga", "Ni", "Ni", "Ni", "Ni", "Ni", "Ni", "Ni", "P", "P", "P", "Ni", "P", "Ni", "P", "P", "Ni", "Ni", "Ni", "Ni", "Ni", "Ni", "Ni", "Ni", "Ni", "Ni", "P", "P", "Ni", "Ni", "P", "P", "P", "P", "Ni", "Ni", "Ni", "Ni", "Ni", "Ni", "Ni", "Ni", "Ni", "Ni", "P", "P", "Ni", "Ni", "P", "P", "P", "P", "Ni", "Ni"], "cartesian_positions_angstrom": [[1.143, 5.811, -15.53], [-5.102, 7.958, -15.408], [-1.001, 7.33, -15.211], [-7.366, 9.358, -15.058], [-2.565, 9.448, -14.855], [-0.34, 2.598, -14.66], [-4.919, 10.366, -14.357], [-2.646, 3.819, -14.441], [-0.992, 5.244, -14.226], [-3.193, 11.745, -14.041], [3.414, 4.223, -13.899], [-3.036, 6.358, -13.743], [1.716, 2.451, -13.587], [-4.596, 4.682, -13.579], [2.317, 6.211, -13.402], [0.925, 4.478, -13.494], [-4.216, 8.397, -13.3], [-5.598, 6.64, -13.314], [0.033, 6.841, -13.024], [-6.351, 9.047, -12.723], [-2.152, 8.554, -12.523], [-1.733, 6.354, -11.54], [-5.342, 10.948, -11.535], [-2.819, 10.818, -11.424], [1.504, 6.434, -11.188], [-6.511, 8.728, -10.094], [2.144, 4.208, -9.965], [-2.156, 8.593, -9.944], [-2.151, 4.316, -9.927], [-4.371, 8.661, -8.499], [-0.007, 0.068, -8.493], [-4.325, 4.403, -8.422], [0.012, 4.266, -8.383], [-0.002, 2.135, -6.855], [0.012, 6.513, -6.922], [-4.347, 6.546, -6.884], [-4.328, 10.857, -6.956], [-6.504, 6.504, -5.366], [2.168, 2.168, -5.366], [-2.168, 2.168, -5.366], [-2.168, 6.504, -5.366], [-6.504, 8.672, -3.833], [2.168, 4.336, -3.833], [-2.168, 4.336, -3.833], [-2.168, 8.672, -3.833], [-4.336, 4.336, -2.3], [-4.336, 8.672, -2.3], [0.0, 0.0, -2.3], [0.0, 4.336, -2.3], [-4.336, 6.504, -0.766], [-4.336, 10.84, -0.766], [0.0, 2.168, -0.766], [0.0, 6.504, -0.766], [-2.168, 2.168, 0.766], [-2.168, 6.504, 0.766], [-6.504, 6.504, 0.766], [2.168, 2.168, 0.766], [-2.168, 4.336, 2.3], [-2.168, 8.672, 2.3], [-6.504, 8.672, 2.3], [2.168, 4.336, 2.3], [0.0, 0.0, 3.833], [0.0, 4.336, 3.833], [-4.336, 4.336, 3.833], [-4.336, 8.672, 3.833], [0.0, 2.168, 5.366], [0.0, 6.504, 5.366], [-4.336, 6.504, 5.366], [-4.336, 10.84, 5.366], [-6.511, 6.531, 6.898], [2.174, 2.142, 6.914], [-2.165, 2.147, 6.899], [-2.17, 6.53, 6.899], [-2.163, 4.341, 8.402], [-2.263, 8.713, 8.438], [2.231, 4.307, 8.449], [-6.488, 8.658, 8.494], [-4.386, 4.402, 9.836], [0.028, 4.255, 9.911], [-4.299, 12.91, 10.058], [-4.364, 8.68, 10.122], [0.089, 6.556, 11.25], [0.188, 2.113, 11.577], [-4.344, 6.442, 11.554], [-4.557, 10.833, 11.751], [-2.18, 2.813, 12.826], [-1.936, 6.225, 12.857], [1.989, 2.539, 13.307], [-6.36, 6.576, 13.367], [3.137, 4.648, 13.53], [0.392, 4.243, 13.847], [-4.249, 11.261, 14.237], [-4.019, 6.228, 14.24], [-1.978, 4.535, 14.43], [1.231, 6.43, 14.988], [-5.514, 8.266, 14.897], [-7.86, 9.167, 15.097], [-1.366, 7.04, 15.133], [-4.054, 4.166, 15.102], [-6.033, 10.424, 15.241], [-3.369, 7.9, 15.505], [-1.751, 9.575, 15.538], [-1.074, 1.41, 15.771], [0.834, 2.826, 15.928], [-7.186, 7.282, 16.08], [-0.489, 5.215, 16.049], [-4.168, 9.841, 16.357], [-1.681, 3.426, 16.565], [3.52, 3.564, 16.685], [-3.035, 5.735, 16.646], [1.448, 5.104, 17.107], [-5.109, 7.249, 17.113], [0.044, 7.464, 17.209], [-6.568, 9.446, 17.377], [-2.509, 8.189, 17.627], [-0.357, 1.647, 17.889], [-5.061, 5.231, 17.878], [1.423, 3.099, 18.057], [-2.872, 10.798, 18.375], [-0.534, 4.301, 18.562], [-4.544, 9.052, 18.391], [-2.373, 2.574, 18.451], [-1.899, 6.382, 18.695], [-8.344, 8.51, 18.851], [-3.194, 4.61, 18.961], [-5.411, 11.134, 19.036], [-3.996, 7.088, 19.474], [2.24, 4.935, 19.55], [-6.331, 8.529, 19.765], [0.055, 6.531, 19.671], [-1.326, 8.848, 19.929], [0.823, 2.057, 20.082], [-3.836, 9.557, 20.417], [-1.605, 3.058, 20.517], [-6.406, 6.563, 20.718], [0.108, 4.506, 20.711], [-4.192, 12.15, 21.096], [-2.012, 5.654, 21.035], [-5.85, 10.406, 21.109], [-3.705, 3.966, 21.031], [-3.211, 7.725, 21.508], [-0.965, 1.182, 21.526], [-4.594, 5.929, 21.803], [1.85, 3.735, 21.767]]}, "structure_relaxed_in_r2scan": {"lattice_angstrom": [[4.336, 4.336, 0.0], [-8.672, 8.672, 0.0], [-0.179, 0.477, 37.507]], "species": ["Ni", "Ni", "Ni", "Ni", "Ni", "Ni", "Ni", "Ni", "P", "P", "Ni", "Ni", "P", "P", "P", "Ni", "P", "Ni", "Ni", "Ni", "Ni", "Ga", "Ga", "Ga", "Ga", "Sb", "Sb", "Sb", "Sb", "Ga", "Ga", "Ga", "Ga", "Sb", "Sb", "Sb", "Sb", "Ga", "Ga", "Ga", "Ga", "Sb", "Sb", "Sb", "Sb", "Ga", "Ga", "Ga", "Ga", "Sb", "Sb", "Sb", "Sb", "Ga", "Ga", "Ga", "Ga", "Sb", "Sb", "Sb", "Sb", "Ga", "Ga", "Ga", "Ga", "Sb", "Sb", "Sb", "Sb", "Ga", "Ga", "Ga", "Ga", "Sb", "Sb", "Sb", "Sb", "Ga", "Ga", "Ga", "Ga", "Sb", "Sb", "Sb", "Sb", "Ga", "Ga", "Ni", "Ga", "Ga", "Ga", "Ni", "Ni", "Ni", "Ni", "Ni", "Ni", "Ni", "P", "P", "P", "Ni", "P", "Ni", "P", "P", "Ni", "Ni", "Ni", "Ni", "Ni", "Ni", "Ni", "Ni", "Ni", "Ni", "P", "P", "Ni", "Ni", "P", "P", "P", "P", "Ni", "Ni", "Ni", "Ni", "Ni", "Ni", "Ni", "Ni", "Ni", "Ni", "P", "P", "Ni", "Ni", "P", "P", "P", "P", "Ni", "Ni"], "cartesian_positions_angstrom": [[1.149, 5.817, -15.498], [-5.201, 7.938, -15.42], [-1.01, 7.307, -15.227], [-7.425, 9.404, -15.029], [-2.581, 9.383, -14.854], [-0.356, 2.666, -14.699], [-4.904, 10.36, -14.374], [-2.656, 3.825, -14.417], [-0.985, 5.223, -14.238], [-3.16, 11.737, -14.109], [3.42, 4.197, -13.879], [-3.026, 6.331, -13.725], [1.752, 2.465, -13.552], [-4.596, 4.665, -13.553], [2.326, 6.193, -13.397], [0.929, 4.474, -13.488], [-4.216, 8.387, -13.315], [-5.594, 6.624, -13.321], [0.019, 6.826, -13.043], [-6.308, 9.044, -12.754], [-2.168, 8.581, -12.522], [-1.726, 6.368, -11.528], [-5.325, 10.914, -11.439], [-2.79, 10.786, -11.389], [1.472, 6.445, -11.194], [-6.508, 8.702, -10.087], [2.154, 4.223, -9.96], [-2.162, 8.558, -9.911], [-2.149, 4.319, -9.944], [-4.383, 8.654, -8.483], [-0.012, 0.088, -8.475], [-4.307, 4.403, -8.419], [0.016, 4.275, -8.39], [-0.003, 2.155, -6.849], [0.01, 6.513, -6.923], [-4.35, 6.54, -6.877], [-4.325, 10.862, -6.951], [-6.504, 6.504, -5.366], [2.168, 2.168, -5.366], [-2.168, 2.168, -5.366], [-2.168, 6.504, -5.366], [-6.504, 8.672, -3.833], [2.168, 4.336, -3.833], [-2.168, 4.336, -3.833], [-2.168, 8.672, -3.833], [-4.336, 4.336, -2.3], [-4.336, 8.672, -2.3], [0.0, 0.0, -2.3], [0.0, 4.336, -2.3], [-4.336, 6.504, -0.766], [-4.336, 10.84, -0.766], [0.0, 2.168, -0.766], [0.0, 6.504, -0.766], [-2.168, 2.168, 0.766], [-2.168, 6.504, 0.766], [-6.504, 6.504, 0.766], [2.168, 2.168, 0.766], [-2.168, 4.336, 2.3], [-2.168, 8.672, 2.3], [-6.504, 8.672, 2.3], [2.168, 4.336, 2.3], [0.0, 0.0, 3.833], [0.0, 4.336, 3.833], [-4.336, 4.336, 3.833], [-4.336, 8.672, 3.833], [0.0, 2.168, 5.366], [0.0, 6.504, 5.366], [-4.336, 6.504, 5.366], [-4.336, 10.84, 5.366], [-6.512, 6.52, 6.9], [2.172, 2.136, 6.916], [-2.17, 2.144, 6.9], [-2.168, 6.531, 6.896], [-2.165, 4.344, 8.392], [-2.267, 8.704, 8.444], [2.214, 4.299, 8.448], [-6.501, 8.647, 8.492], [-4.381, 4.396, 9.835], [0.006, 4.238, 9.917], [-4.316, 12.893, 10.058], [-4.377, 8.674, 10.118], [0.058, 6.542, 11.272], [0.153, 2.083, 11.584], [-4.371, 6.439, 11.558], [-4.57, 10.805, 11.744], [-2.208, 2.818, 12.831], [-1.975, 6.256, 12.876], [1.98, 2.534, 13.259], [-6.368, 6.562, 13.405], [3.088, 4.647, 13.566], [0.402, 4.258, 13.823], [-4.284, 11.252, 14.195], [-4.034, 6.213, 14.258], [-1.945, 4.535, 14.415], [1.233, 6.443, 14.998], [-5.508, 8.29, 14.905], [-7.875, 9.158, 15.098], [-1.351, 7.053, 15.153], [-4.021, 4.158, 15.118], [-6.054, 10.444, 15.22], [-3.361, 7.9, 15.492], [-1.72, 9.56, 15.587], [-1.076, 1.429, 15.76], [0.813, 2.84, 15.92], [-7.171, 7.273, 16.027], [-0.488, 5.218, 16.078], [-4.15, 9.856, 16.323], [-1.692, 3.447, 16.578], [3.536, 3.562, 16.729], [-3.013, 5.733, 16.644], [1.466, 5.126, 17.107], [-5.102, 7.271, 17.109], [0.021, 7.487, 17.239], [-6.539, 9.516, 17.354], [-2.52, 8.215, 17.624], [-0.36, 1.659, 17.873], [-5.029, 5.252, 17.881], [1.454, 3.105, 18.03], [-2.867, 10.8, 18.362], [-0.478, 4.269, 18.583], [-4.528, 9.07, 18.368], [-2.361, 2.568, 18.447], [-1.877, 6.416, 18.698], [-8.348, 8.52, 18.827], [-3.157, 4.607, 18.96], [-5.401, 11.111, 19.051], [-4.004, 7.093, 19.452], [2.289, 4.93, 19.54], [-6.321, 8.537, 19.707], [0.08, 6.532, 19.686], [-1.324, 8.831, 19.904], [0.827, 2.094, 20.046], [-3.844, 9.562, 20.409], [-1.634, 3.058, 20.499], [-6.387, 6.566, 20.67], [0.11, 4.491, 20.721], [-4.172, 12.162, 21.081], [-2.006, 5.651, 21.02], [-5.868, 10.403, 21.102], [-3.704, 3.974, 21.028], [-3.218, 7.74, 21.512], [-0.986, 1.19, 21.541], [-4.582, 5.932, 21.784], [1.868, 3.73, 21.746]]}}, {"contact_face": "(0001)", "contact_strains_percent": [5.5, 1.6], "area_angstrom2": 94.0, "formula": "Ga45Ni81P42Sb40", "electron_barrier_eV": 0.55, "hole_barrier_eV": -0.01, "interface_energy_J_per_m2": 0.82, "k_mesh": [4, 2, 1], "largest_force_eV_per_angstrom": 0.08, "relaxation_settled": true, "thickest_mixed_layer_angstrom": 0.0, "contact_atoms": 123, "contact_atoms_over_3.6_angstrom_from_the_semiconductors": 89, "structure_from_the_learned_potential": {"lattice_angstrom": [[4.336, 4.336, 0.0], [-13.008, 8.672, 0.0], [4.84, -4.872, 41.161]], "species": ["P", "P", "P", "P", "P", "P", "Ni", "Ni", "Ni", "Ni", "Ni", "Ni", "Ni", "Ni", "Ni", "Ni", "Ni", "Ni", "Ni", "Ni", "Ni", "P", "Ni", "Ni", "Ni", "P", "P", "Ni", "Ni", "P", "Ni", "Ni", "P", "P", "Ni", "P", "Ni", "P", "P", "Ni", "Ni", "Ni", "Ga", "Ga", "Ga", "Ga", "Ga", "Sb", "Sb", "Sb", "Sb", "Sb", "Ga", "Ga", "Ga", "Ga", "Ga", "Sb", "Sb", "Sb", "Sb", "Sb", "Ga", "Ga", "Ga", "Ga", "Ga", "Sb", "Sb", "Sb", "Sb", "Sb", "Ga", "Ga", "Ga", "Ga", "Ga", "Sb", "Sb", "Sb", "Sb", "Sb", "Ga", "Ga", "Ga", "Ga", "Ga", "Sb", "Sb", "Sb", "Sb", "Sb", "Ga", "Ga", "Ga", "Ga", "Ga", "Sb", "Sb", "Sb", "Sb", "Sb", "Ga", "Ga", "Ga", "Ga", "Ga", "Sb", "Sb", "Sb", "Sb", "Sb", "Ga", "Ga", "Ga", "Ga", "Ga", "Sb", "Sb", "Sb", "Sb", "Sb", "Ga", "Ga", "Ga", "Ga", "Ga", "Ni", "Ni", "P", "Ni", "Ni", "P", "P", "P", "Ni", "P", "Ni", "Ni", "P", "Ni", "Ni", "P", "P", "Ni", "Ni", "Ni", "Ni", "Ni", "P", "Ni", "Ni", "Ni", "Ni", "Ni", "Ni", "Ni", "Ni", "Ni", "Ni", "Ni", "Ni", "Ni", "P", "P", "P", "P", "P", "P", "P", "P", "P", "Ni", "Ni", "Ni", "Ni", "Ni", "Ni", "Ni", "Ni", "Ni", "Ni", "Ni", "Ni", "Ni", "Ni", "Ni", "P", "P", "P", "Ni", "Ni", "Ni", "P", "P", "P", "P", "P", "P", "Ni", "Ni", "Ni", "Ni", "Ni", "Ni", "Ni", "Ni", "Ni"], "cartesian_positions_angstrom": [[-2.967, 7.168, -16.574], [-6.339, 6.227, -16.596], [-7.779, 12.013, -16.593], [-0.532, 4.804, -16.644], [-1.52, 1.428, -16.611], [-8.733, 8.65, -16.603], [-10.78, 9.493, -16.665], [0.779, 6.631, -16.656], [-8.542, 6.452, -16.672], [-5.493, 4.175, -16.573], [-2.735, 4.943, -16.601], [0.286, 2.758, -16.614], [-6.9, 9.967, -16.565], [-5.01, 8.043, -16.552], [3.014, 3.571, -16.622], [-1.248, 6.37, -15.086], [0.188, 0.638, -15.077], [-8.932, 10.426, -15.087], [-4.483, 6.009, -15.033], [1.158, 4.634, -15.023], [-7.162, 7.872, -14.988], [1.838, 2.363, -15.04], [-1.752, 3.028, -14.954], [-3.145, 9.114, -15.011], [-10.277, 7.557, -15.047], [-5.328, 9.671, -14.969], [-3.91, 3.763, -14.943], [3.002, 3.528, -13.594], [-5.025, 8.014, -13.613], [-3.031, 7.156, -13.486], [-5.563, 4.128, -13.603], [-2.715, 4.964, -13.55], [-6.337, 6.228, -13.5], [-0.553, 4.673, -13.484], [-6.949, 10.023, -13.559], [-7.815, 12.031, -13.445], [0.319, 2.675, -13.479], [-1.532, 1.386, -13.378], [-8.737, 8.694, -13.441], [-10.793, 9.517, -13.501], [0.627, 6.568, -13.321], [-8.64, 6.462, -13.317], [-1.281, 6.645, -11.725], [1.912, 2.398, -11.648], [-5.907, 10.767, -11.514], [-2.486, 2.185, -11.277], [-7.23, 6.455, -11.295], [-10.799, 8.733, -10.133], [-2.104, 4.497, -10.058], [-2.171, 8.604, -9.979], [-6.514, 8.655, -9.972], [2.129, 4.332, -9.838], [-4.309, 4.413, -8.496], [-12.921, 8.644, -8.487], [-8.703, 8.725, -8.467], [-4.344, 8.585, -8.423], [-0.057, 4.325, -8.361], [-0.004, 2.13, -6.899], [-8.678, 6.504, -6.945], [-8.666, 10.849, -6.893], [0.005, 6.554, -6.919], [-4.334, 6.481, -6.858], [-6.504, 10.84, -5.366], [-2.168, 6.504, -5.366], [-6.504, 6.504, -5.366], [2.168, 2.168, -5.366], [-2.168, 2.168, -5.366], [-10.84, 8.672, -3.833], [-2.168, 8.672, -3.833], [-6.504, 8.672, -3.833], [2.168, 4.336, -3.833], [-2.168, 4.336, -3.833], [-4.336, 8.672, -2.3], [0.0, 4.336, -2.3], [-4.336, 4.336, -2.3], [-8.672, 8.672, -2.3], [4.336, 4.336, -2.3], [-8.672, 6.504, -0.766], [0.0, 6.504, -0.766], [-4.336, 6.504, -0.766], [-8.672, 10.84, -0.766], [0.0, 2.168, -0.766], [-2.168, 6.504, 0.766], [2.168, 2.168, 0.766], [-2.168, 2.168, 0.766], [-6.504, 6.504, 0.766], [-6.504, 10.84, 0.766], [-2.168, 8.672, 2.3], [2.168, 4.336, 2.3], [-2.168, 4.336, 2.3], [-6.504, 8.672, 2.3], [-10.84, 8.672, 2.3], [0.0, 4.336, 3.833], [-8.672, 8.672, 3.833], [4.336, 4.336, 3.833], [-4.336, 4.336, 3.833], [-4.336, 8.672, 3.833], [0.0, 6.504, 5.366], [-8.672, 10.84, 5.366], [0.0, 2.168, 5.366], [-4.336, 6.504, 5.366], [-8.672, 6.504, 5.366], [2.165, 2.122, 6.908], [-6.499, 6.5, 6.906], [-6.508, 10.86, 6.915], [-2.161, 2.2, 6.898], [-2.175, 6.492, 6.906], [2.142, 4.334, 8.365], [-6.495, 8.679, 8.428], [-2.212, 8.661, 8.436], [-2.122, 4.344, 8.474], [-10.849, 8.658, 8.51], [-4.36, 4.27, 9.907], [4.223, 4.323, 9.959], [-8.611, 8.638, 10.012], [-4.37, 8.754, 10.028], [0.094, 4.36, 10.028], [-4.357, 6.458, 11.378], [-8.698, 10.828, 11.515], [-0.072, 2.161, 11.508], [0.157, 6.554, 11.6], [-8.622, 6.538, 11.671], [-2.164, 6.162, 12.809], [-10.901, 10.106, 12.834], [-6.584, 11.44, 13.055], [-6.297, 6.237, 13.185], [-2.03, 3.048, 13.252], [-2.118, 4.947, 14.853], [-10.899, 8.699, 14.859], [-2.963, 7.13, 14.904], [-6.013, 4.648, 15.019], [-7.844, 6.547, 15.044], [-8.667, 8.603, 14.981], [-5.331, 9.522, 14.986], [-4.016, 3.774, 15.023], [-7.338, 10.392, 15.099], [1.876, 2.328, 15.035], [0.608, 5.947, 15.09], [-0.222, 3.102, 15.141], [-1.534, 1.3, 15.025], [-5.156, 7.33, 15.126], [-9.345, 12.312, 15.157], [-0.593, 4.753, 16.482], [-7.689, 12.01, 16.512], [-1.333, 6.908, 16.487], [0.428, 1.186, 16.551], [-9.49, 10.173, 16.528], [-9.802, 7.066, 16.584], [1.658, 4.185, 16.573], [-6.32, 6.169, 16.577], [-4.05, 5.488, 16.56], [-3.723, 8.857, 16.616], [-6.926, 8.408, 16.622], [-2.321, 3.076, 16.622], [-9.32, 12.326, 18.088], [-7.392, 10.436, 18.104], [0.584, 5.93, 18.139], [-5.12, 7.342, 18.166], [-0.179, 3.17, 18.113], [-5.933, 4.611, 18.147], [-7.866, 6.559, 18.196], [-10.91, 8.794, 18.214], [-2.06, 5.105, 18.193], [-8.71, 8.607, 18.142], [-2.928, 7.143, 18.146], [-3.887, 3.797, 18.183], [-5.346, 9.561, 18.136], [1.872, 2.326, 18.138], [-1.525, 1.361, 18.115], [-0.505, 4.73, 19.75], [-7.786, 11.953, 19.741], [-6.296, 6.18, 19.762], [-1.19, 6.96, 19.773], [0.21, 1.16, 19.726], [-6.946, 8.426, 19.739], [-2.22, 2.995, 19.742], [-9.456, 10.275, 19.741], [-3.662, 8.81, 19.752], [1.693, 4.088, 19.722], [-9.899, 6.939, 19.758], [-4.092, 5.523, 19.764], [-5.938, 4.613, 21.376], [-0.158, 3.164, 21.344], [-7.414, 10.405, 21.367], [-9.328, 12.338, 21.356], [-7.877, 6.558, 21.327], [-2.087, 5.078, 21.332], [-1.489, 1.367, 21.357], [-8.729, 8.6, 21.339], [-2.933, 7.137, 21.354], [0.653, 5.905, 21.374], [-10.927, 8.814, 21.328], [-5.124, 7.372, 21.347], [-3.896, 3.767, 21.362], [1.88, 2.337, 21.344], [-5.356, 9.565, 21.346], [-0.543, 4.706, 22.959], [-7.764, 11.987, 22.95], [-6.312, 6.199, 22.936], [-1.227, 6.924, 22.945], [0.26, 1.175, 22.981], [-6.971, 8.401, 22.939], [-2.226, 3.038, 22.962], [-9.502, 10.276, 22.958], [-3.696, 8.834, 22.948], [1.675, 4.033, 22.976], [-9.87, 6.973, 22.928], [-4.066, 5.556, 22.963]]}, "structure_relaxed_in_r2scan": {"lattice_angstrom": [[4.336, 4.336, 0.0], [-13.008, 8.672, 0.0], [4.826, -4.845, 41.151]], "species": ["P", "P", "P", "P", "P", "P", "Ni", "Ni", "Ni", "Ni", "Ni", "Ni", "Ni", "Ni", "Ni", "Ni", "Ni", "Ni", "Ni", "Ni", "Ni", "P", "Ni", "Ni", "Ni", "P", "P", "Ni", "Ni", "P", "Ni", "Ni", "P", "P", "Ni", "P", "Ni", "P", "P", "Ni", "Ni", "Ni", "Ga", "Ga", "Ga", "Ga", "Ga", "Sb", "Sb", "Sb", "Sb", "Sb", "Ga", "Ga", "Ga", "Ga", "Ga", "Sb", "Sb", "Sb", "Sb", "Sb", "Ga", "Ga", "Ga", "Ga", "Ga", "Sb", "Sb", "Sb", "Sb", "Sb", "Ga", "Ga", "Ga", "Ga", "Ga", "Sb", "Sb", "Sb", "Sb", "Sb", "Ga", "Ga", "Ga", "Ga", "Ga", "Sb", "Sb", "Sb", "Sb", "Sb", "Ga", "Ga", "Ga", "Ga", "Ga", "Sb", "Sb", "Sb", "Sb", "Sb", "Ga", "Ga", "Ga", "Ga", "Ga", "Sb", "Sb", "Sb", "Sb", "Sb", "Ga", "Ga", "Ga", "Ga", "Ga", "Sb", "Sb", "Sb", "Sb", "Sb", "Ga", "Ga", "Ga", "Ga", "Ga", "Ni", "Ni", "P", "Ni", "Ni", "P", "P", "P", "Ni", "P", "Ni", "Ni", "P", "Ni", "Ni", "P", "P", "Ni", "Ni", "Ni", "Ni", "Ni", "P", "Ni", "Ni", "Ni", "Ni", "Ni", "Ni", "Ni", "Ni", "Ni", "Ni", "Ni", "Ni", "Ni", "P", "P", "P", "P", "P", "P", "P", "P", "P", "Ni", "Ni", "Ni", "Ni", "Ni", "Ni", "Ni", "Ni", "Ni", "Ni", "Ni", "Ni", "Ni", "Ni", "Ni", "P", "P", "P", "Ni", "Ni", "Ni", "P", "P", "P", "P", "P", "P", "Ni", "Ni", "Ni", "Ni", "Ni", "Ni", "Ni", "Ni", "Ni"], "cartesian_positions_angstrom": [[-2.959, 7.163, -16.584], [-6.327, 6.224, -16.582], [-7.771, 11.996, -16.573], [-0.546, 4.778, -16.627], [-1.516, 1.418, -16.631], [-8.731, 8.626, -16.599], [-10.787, 9.501, -16.652], [0.777, 6.616, -16.642], [-8.542, 6.41, -16.652], [-5.478, 4.171, -16.613], [-2.758, 4.914, -16.605], [0.312, 2.749, -16.661], [-6.883, 9.932, -16.56], [-5.007, 8.048, -16.54], [3.001, 3.561, -16.65], [-1.275, 6.399, -15.125], [0.144, 0.668, -15.123], [-8.926, 10.459, -15.134], [-4.5, 6.008, -15.062], [1.158, 4.645, -15.013], [-7.178, 7.862, -14.977], [1.828, 2.399, -15.033], [-1.734, 3.036, -14.98], [-3.113, 9.1, -15.012], [-10.249, 7.557, -15.071], [-5.305, 9.685, -14.928], [-3.908, 3.746, -14.924], [3.016, 3.526, -13.59], [-5.004, 7.997, -13.628], [-3.003, 7.149, -13.504], [-5.55, 4.132, -13.593], [-2.704, 4.969, -13.587], [-6.32, 6.226, -13.492], [-0.552, 4.653, -13.458], [-6.974, 10.019, -13.597], [-7.816, 12.03, -13.387], [0.316, 2.665, -13.47], [-1.52, 1.38, -13.383], [-8.764, 8.718, -13.435], [-10.815, 9.511, -13.584], [0.588, 6.544, -13.309], [-8.65, 6.501, -13.286], [-1.322, 6.684, -11.699], [1.934, 2.305, -11.648], [-6.011, 10.796, -11.531], [-2.456, 2.174, -11.286], [-7.171, 6.491, -11.3], [-10.802, 8.721, -10.077], [-2.096, 4.493, -10.066], [-2.173, 8.632, -9.949], [-6.516, 8.683, -9.942], [2.125, 4.295, -9.868], [-4.296, 4.419, -8.487], [-12.941, 8.642, -8.473], [-8.701, 8.722, -8.43], [-4.34, 8.592, -8.404], [-0.043, 4.32, -8.364], [-0.007, 2.13, -6.897], [-8.675, 6.502, -6.933], [-8.671, 10.853, -6.882], [0.007, 6.551, -6.925], [-4.334, 6.485, -6.852], [-6.504, 10.84, -5.366], [-2.168, 6.504, -5.366], [-6.504, 6.504, -5.366], [2.168, 2.168, -5.366], [-2.168, 2.168, -5.366], [-10.84, 8.672, -3.833], [-2.168, 8.672, -3.833], [-6.504, 8.672, -3.833], [2.168, 4.336, -3.833], [-2.168, 4.336, -3.833], [-4.336, 8.672, -2.3], [0.0, 4.336, -2.3], [-4.336, 4.336, -2.3], [-8.672, 8.672, -2.3], [4.336, 4.336, -2.3], [-8.672, 6.504, -0.766], [0.0, 6.504, -0.766], [-4.336, 6.504, -0.766], [-8.672, 10.84, -0.766], [0.0, 2.168, -0.766], [-2.168, 6.504, 0.766], [2.168, 2.168, 0.766], [-2.168, 2.168, 0.766], [-6.504, 6.504, 0.766], [-6.504, 10.84, 0.766], [-2.168, 8.672, 2.3], [2.168, 4.336, 2.3], [-2.168, 4.336, 2.3], [-6.504, 8.672, 2.3], [-10.84, 8.672, 2.3], [0.0, 4.336, 3.833], [-8.672, 8.672, 3.833], [4.336, 4.336, 3.833], [-4.336, 4.336, 3.833], [-4.336, 8.672, 3.833], [0.0, 6.504, 5.366], [-8.672, 10.84, 5.366], [0.0, 2.168, 5.366], [-4.336, 6.504, 5.366], [-8.672, 6.504, 5.366], [2.164, 2.123, 6.9], [-6.5, 6.492, 6.9], [-6.506, 10.859, 6.907], [-2.16, 2.205, 6.895], [-2.175, 6.49, 6.905], [2.146, 4.336, 8.352], [-6.495, 8.672, 8.409], [-2.21, 8.656, 8.434], [-2.122, 4.348, 8.479], [-10.847, 8.659, 8.495], [-4.361, 4.284, 9.91], [4.23, 4.326, 9.937], [-8.612, 8.639, 9.976], [-4.374, 8.734, 10.008], [0.103, 4.373, 10.016], [-4.386, 6.457, 11.406], [-8.674, 10.826, 11.482], [-0.044, 2.159, 11.478], [0.156, 6.566, 11.609], [-8.63, 6.534, 11.619], [-2.168, 6.206, 12.821], [-10.867, 10.159, 12.836], [-6.561, 11.333, 13.067], [-6.375, 6.26, 13.188], [-1.984, 3.01, 13.231], [-2.135, 4.916, 14.845], [-10.855, 8.685, 14.828], [-2.966, 7.144, 14.919], [-6.016, 4.641, 15.014], [-7.841, 6.522, 15.123], [-8.638, 8.572, 14.974], [-5.324, 9.522, 14.927], [-4.026, 3.776, 14.999], [-7.337, 10.36, 15.133], [1.879, 2.343, 15.029], [0.62, 5.96, 15.128], [-0.215, 3.112, 15.137], [-1.534, 1.328, 15.042], [-5.155, 7.344, 15.13], [-9.359, 12.334, 15.165], [-0.602, 4.754, 16.464], [-7.672, 12.028, 16.467], [-1.318, 6.922, 16.519], [0.419, 1.212, 16.552], [-9.493, 10.157, 16.515], [-9.799, 7.077, 16.611], [1.663, 4.162, 16.602], [-6.282, 6.157, 16.573], [-4.034, 5.489, 16.552], [-3.682, 8.81, 16.663], [-6.895, 8.41, 16.674], [-2.286, 3.052, 16.662], [-9.301, 12.326, 18.081], [-7.42, 10.448, 18.102], [0.567, 5.908, 18.145], [-5.124, 7.328, 18.19], [-0.174, 3.179, 18.148], [-5.932, 4.632, 18.194], [-7.847, 6.547, 18.195], [-10.944, 8.794, 18.191], [-2.063, 5.1, 18.185], [-8.729, 8.602, 18.135], [-2.931, 7.143, 18.17], [-3.901, 3.783, 18.171], [-5.357, 9.566, 18.117], [1.88, 2.337, 18.123], [-1.521, 1.365, 18.12], [-0.522, 4.732, 19.75], [-7.798, 11.957, 19.725], [-6.299, 6.188, 19.766], [-1.187, 6.968, 19.788], [0.208, 1.169, 19.75], [-6.93, 8.45, 19.727], [-2.249, 3.005, 19.747], [-9.484, 10.271, 19.73], [-3.693, 8.818, 19.773], [1.701, 4.125, 19.726], [-9.894, 6.951, 19.744], [-4.079, 5.54, 19.78], [-5.944, 4.634, 21.366], [-0.183, 3.18, 21.341], [-7.427, 10.426, 21.338], [-9.321, 12.319, 21.352], [-7.863, 6.557, 21.326], [-2.074, 5.074, 21.353], [-1.507, 1.357, 21.356], [-8.737, 8.6, 21.326], [-2.941, 7.137, 21.364], [0.619, 5.893, 21.37], [-10.949, 8.791, 21.321], [-5.149, 7.357, 21.345], [-3.902, 3.769, 21.365], [1.862, 2.328, 21.339], [-5.366, 9.566, 21.327], [-0.548, 4.704, 22.967], [-7.77, 11.981, 22.941], [-6.311, 6.203, 22.926], [-1.23, 6.943, 22.951], [0.291, 1.198, 22.965], [-6.969, 8.427, 22.912], [-2.234, 3.019, 22.961], [-9.492, 10.248, 22.948], [-3.686, 8.812, 22.916], [1.674, 4.054, 22.94], [-9.871, 6.989, 22.902], [-4.053, 5.582, 22.966]]}}, {"contact_face": "(10-11)", "contact_strains_percent": [5.5, 1.4], "area_angstrom2": 75.2, "formula": "Ga36Ni51P24Sb32", "electron_barrier_eV": 0.42, "hole_barrier_eV": 0.12, "interface_energy_J_per_m2": 0.84, "rough_electron_barriers_at_the_semiconductors_upper_and_lower_faces_from_the_field_in_its_middle_eV": [0.36, 0.47], "k_mesh": [4, 2, 1], "largest_force_eV_per_angstrom": 0.054, "relaxation_settled": true, "thickest_mixed_layer_angstrom": 0.2, "contact_atoms": 75, "contact_atoms_over_3.6_angstrom_from_the_semiconductors": 42, "structure_from_the_learned_potential": {"lattice_angstrom": [[-4.336, 4.336, 0.0], [-8.672, -8.672, 0.0], [2.282, 2.745, 36.969]], "species": ["Ni", "Ni", "Ni", "Ni", "Ni", "Ni", "Ni", "Ni", "P", "P", "Ni", "Ni", "P", "P", "P", "Ni", "P", "Ni", "Ni", "Ni", "Ni", "Ni", "Ga", "Ni", "Ga", "Ga", "Ga", "Sb", "Sb", "Sb", "Sb", "Ga", "Ga", "Ga", "Ga", "Sb", "Sb", "Sb", "Sb", "Ga", "Ga", "Ga", "Ga", "Sb", "Sb", "Sb", "Sb", "Ga", "Ga", "Ga", "Ga", "Sb", "Sb", "Sb", "Sb", "Ga", "Ga", "Ga", "Ga", "Sb", "Sb", "Sb", "Sb", "Ga", "Ga", "Ga", "Ga", "Sb", "Sb", "Sb", "Sb", "Ga", "Ga", "Ga", "Ga", "Sb", "Sb", "Sb", "Sb", "Ga", "Ga", "Ga", "Ga", "Sb", "Sb", "Sb", "Sb", "Ga", "Ga", "Ga", "Ga", "Ni", "Ni", "Ni", "Ni", "Ni", "P", "Ni", "P", "P", "P", "Ni", "P", "Ni", "P", "Ni", "Ni", "Ni", "Ni", "Ni", "Ni", "Ni", "Ni", "Ni", "Ni", "P", "P", "Ni", "Ni", "P", "P", "P", "P", "Ni", "Ni", "Ni", "Ni", "Ni", "Ni", "Ni", "Ni", "Ni", "Ni", "P", "P", "Ni", "Ni", "P", "P", "P", "P", "Ni", "Ni"], "cartesian_positions_angstrom": [[-1.468, 0.908, -15.446], [-8.082, -0.909, -15.424], [-9.365, -3.311, -15.211], [-3.125, -1.205, -15.068], [-5.308, -2.864, -14.992], [-11.437, -4.848, -14.821], [-3.897, 1.528, -14.435], [-6.119, -5.159, -14.32], [-5.376, 3.223, -14.238], [-7.436, -3.414, -14.073], [-6.399, 1.15, -13.828], [-8.629, -5.453, -13.784], [-11.113, -2.86, -13.684], [-4.756, -0.362, -13.551], [-10.643, -6.628, -13.435], [-6.671, -1.427, -13.435], [-8.499, -0.122, -13.286], [-8.846, -7.994, -13.25], [-9.0, -2.302, -12.967], [-4.188, -2.301, -12.814], [-2.649, -0.06, -12.777], [-10.817, -4.687, -12.389], [-4.122, 2.72, -11.826], [-7.028, -6.528, -11.653], [-6.592, 2.035, -11.41], [-6.076, -2.264, -11.305], [-9.317, -6.242, -11.199], [-2.206, 0.219, -10.119], [-6.523, -4.589, -10.098], [-10.792, -3.995, -9.989], [-6.5, -0.078, -9.803], [-4.36, 4.32, -8.521], [-8.589, -4.295, -8.444], [-4.41, -4.401, -8.432], [-4.291, 0.041, -8.41], [-8.669, -2.182, -6.862], [-4.333, -2.181, -6.926], [-4.327, 2.204, -6.899], [-8.687, -6.509, -6.939], [-6.504, -6.504, -5.366], [-6.504, -2.168, -5.366], [-2.168, -2.168, -5.366], [-10.84, -6.504, -5.366], [-6.504, -4.336, -3.833], [-6.504, 0.0, -3.833], [-2.168, 0.0, -3.833], [-10.84, -4.336, -3.833], [-8.672, -4.336, -2.3], [-4.336, -4.336, -2.3], [-4.336, 0.0, -2.3], [-8.672, -8.672, -2.3], [-8.672, -2.168, -0.766], [-4.336, -2.168, -0.766], [-4.336, 2.168, -0.766], [-8.672, -6.504, -0.766], [-6.504, -6.504, 0.766], [-6.504, -2.168, 0.766], [-2.168, -2.168, 0.766], [-10.84, -6.504, 0.766], [-6.504, -4.336, 2.3], [-6.504, 0.0, 2.3], [-2.168, 0.0, 2.3], [-10.84, -4.336, 2.3], [-8.672, -4.336, 3.833], [-4.336, -4.336, 3.833], [-4.336, 0.0, 3.833], [-8.672, -8.672, 3.833], [-8.672, -2.168, 5.366], [-4.336, -2.168, 5.366], [-4.336, 2.168, 5.366], [-8.672, -6.504, 5.366], [-6.506, -6.524, 6.926], [-6.502, -2.197, 6.892], [-2.172, -2.076, 6.895], [-10.837, -6.529, 6.899], [-6.478, 0.044, 8.329], [-10.853, -4.396, 8.454], [-6.55, -4.351, 8.467], [-2.158, 0.044, 8.524], [-8.611, -0.11, 9.83], [-4.419, 0.073, 9.971], [-8.739, -4.492, 10.057], [-12.96, -4.347, 10.078], [-4.349, -2.214, 11.294], [-8.672, -2.194, 11.428], [-8.303, -6.576, 11.711], [-4.456, 2.174, 11.724], [-1.978, 1.482, 12.71], [-2.403, -0.932, 12.709], [-6.521, -2.566, 12.859], [-5.764, -5.196, 13.214], [-4.337, -1.768, 13.817], [-3.345, 3.06, 13.987], [-5.607, 1.746, 14.16], [-7.818, -4.688, 14.253], [-8.58, -7.104, 14.372], [-9.989, -5.322, 14.695], [-6.37, -0.774, 14.729], [-7.722, 0.906, 14.753], [-0.727, -0.462, 15.055], [-7.304, -2.724, 15.174], [-2.283, 1.174, 15.277], [-4.356, 0.105, 15.118], [-8.847, -0.969, 15.348], [-6.712, -6.43, 15.413], [-9.35, -3.475, 15.805], [-2.795, -1.395, 15.757], [-5.166, -2.664, 16.126], [-11.759, -4.241, 16.132], [-4.495, 2.012, 16.416], [-6.787, -4.582, 16.605], [-9.071, -5.974, 16.709], [-6.87, 0.486, 16.86], [-1.141, 0.138, 17.247], [-7.608, -1.995, 17.297], [-2.531, 1.95, 17.41], [-4.748, -4.529, 17.484], [-3.753, -0.089, 17.78], [-10.191, -2.26, 17.927], [-1.989, -1.886, 17.768], [-8.56, -3.994, 17.864], [-7.997, -7.826, 18.221], [-5.764, -1.271, 18.174], [-10.595, -4.854, 18.43], [-4.074, -2.652, 18.462], [-4.34, 2.87, 18.897], [-6.537, -3.594, 18.966], [-5.883, 0.675, 19.209], [-8.047, -5.838, 19.128], [-1.69, 1.378, 19.448], [-8.188, -0.772, 19.479], [-2.463, -1.074, 19.746], [-8.986, -3.3, 19.951], [-3.871, 0.68, 20.068], [-6.035, -5.852, 20.13], [-5.044, -1.449, 20.499], [-11.633, -3.622, 20.492], [-3.386, -3.088, 20.529], [-9.898, -5.339, 20.512], [-0.691, -0.451, 20.926], [-7.117, -2.608, 20.961], [-3.243, 2.461, 21.227], [-5.396, -4.046, 21.222]]}, "structure_relaxed_in_r2scan": {"lattice_angstrom": [[-4.336, 4.336, 0.0], [-8.672, -8.672, 0.0], [2.309, 2.753, 36.947]], "species": ["Ni", "Ni", "Ni", "Ni", "Ni", "Ni", "Ni", "Ni", "P", "P", "Ni", "Ni", "P", "P", "P", "Ni", "P", "Ni", "Ni", "Ni", "Ni", "Ni", "Ga", "Ni", "Ga", "Ga", "Ga", "Sb", "Sb", "Sb", "Sb", "Ga", "Ga", "Ga", "Ga", "Sb", "Sb", "Sb", "Sb", "Ga", "Ga", "Ga", "Ga", "Sb", "Sb", "Sb", "Sb", "Ga", "Ga", "Ga", "Ga", "Sb", "Sb", "Sb", "Sb", "Ga", "Ga", "Ga", "Ga", "Sb", "Sb", "Sb", "Sb", "Ga", "Ga", "Ga", "Ga", "Sb", "Sb", "Sb", "Sb", "Ga", "Ga", "Ga", "Ga", "Sb", "Sb", "Sb", "Sb", "Ga", "Ga", "Ga", "Ga", "Sb", "Sb", "Sb", "Sb", "Ga", "Ga", "Ga", "Ga", "Ni", "Ni", "Ni", "Ni", "Ni", "P", "Ni", "P", "P", "P", "Ni", "P", "Ni", "P", "Ni", "Ni", "Ni", "Ni", "Ni", "Ni", "Ni", "Ni", "Ni", "Ni", "P", "P", "Ni", "Ni", "P", "P", "P", "P", "Ni", "Ni", "Ni", "Ni", "Ni", "Ni", "Ni", "Ni", "Ni", "Ni", "P", "P", "Ni", "Ni", "P", "P", "P", "P", "Ni", "Ni"], "cartesian_positions_angstrom": [[-1.488, 1.011, -15.461], [-8.078, -0.994, -15.445], [-9.448, -3.358, -15.188], [-3.082, -1.188, -15.082], [-5.232, -2.851, -15.019], [-11.553, -4.865, -14.825], [-3.914, 1.479, -14.428], [-6.096, -5.135, -14.332], [-5.349, 3.224, -14.207], [-7.442, -3.395, -14.14], [-6.374, 1.154, -13.794], [-8.594, -5.435, -13.759], [-11.135, -2.84, -13.668], [-4.741, -0.391, -13.539], [-10.672, -6.629, -13.436], [-6.656, -1.449, -13.456], [-8.47, -0.15, -13.262], [-8.867, -7.957, -13.241], [-8.996, -2.302, -12.986], [-4.196, -2.337, -12.81], [-2.624, -0.092, -12.768], [-10.827, -4.664, -12.416], [-4.116, 2.675, -11.781], [-6.994, -6.502, -11.629], [-6.607, 2.04, -11.381], [-6.115, -2.237, -11.313], [-9.305, -6.265, -11.218], [-2.231, 0.247, -10.117], [-6.522, -4.556, -10.081], [-10.763, -4.015, -9.996], [-6.496, -0.082, -9.778], [-4.366, 4.311, -8.54], [-8.574, -4.3, -8.429], [-4.417, -4.394, -8.42], [-4.289, 0.044, -8.378], [-8.67, -2.177, -6.859], [-4.332, -2.183, -6.917], [-4.329, 2.215, -6.89], [-8.684, -6.517, -6.938], [-6.504, -6.504, -5.366], [-6.504, -2.168, -5.366], [-2.168, -2.168, -5.366], [-10.84, -6.504, -5.366], [-6.504, -4.336, -3.833], [-6.504, 0.0, -3.833], [-2.168, 0.0, -3.833], [-10.84, -4.336, -3.833], [-8.672, -4.336, -2.3], [-4.336, -4.336, -2.3], [-4.336, 0.0, -2.3], [-8.672, -8.672, -2.3], [-8.672, -2.168, -0.766], [-4.336, -2.168, -0.766], [-4.336, 2.168, -0.766], [-8.672, -6.504, -0.766], [-6.504, -6.504, 0.766], [-6.504, -2.168, 0.766], [-2.168, -2.168, 0.766], [-10.84, -6.504, 0.766], [-6.504, -4.336, 2.3], [-6.504, 0.0, 2.3], [-2.168, 0.0, 2.3], [-10.84, -4.336, 2.3], [-8.672, -4.336, 3.833], [-4.336, -4.336, 3.833], [-4.336, 0.0, 3.833], [-8.672, -8.672, 3.833], [-8.672, -2.168, 5.366], [-4.336, -2.168, 5.366], [-4.336, 2.168, 5.366], [-8.672, -6.504, 5.366], [-6.505, -6.521, 6.927], [-6.502, -2.2, 6.893], [-2.176, -2.075, 6.895], [-10.838, -6.531, 6.902], [-6.488, 0.049, 8.316], [-10.859, -4.394, 8.45], [-6.56, -4.35, 8.473], [-2.155, 0.046, 8.536], [-8.612, -0.104, 9.83], [-4.438, 0.113, 9.968], [-8.751, -4.492, 10.065], [-12.952, -4.342, 10.097], [-4.406, -2.184, 11.272], [-8.689, -2.194, 11.423], [-8.31, -6.566, 11.729], [-4.424, 2.187, 11.746], [-1.98, 1.393, 12.743], [-2.397, -1.038, 12.634], [-6.542, -2.61, 12.842], [-5.748, -5.178, 13.207], [-4.345, -1.759, 13.82], [-3.336, 3.027, 14.025], [-5.576, 1.711, 14.19], [-7.808, -4.728, 14.283], [-8.568, -7.148, 14.38], [-9.969, -5.322, 14.676], [-6.38, -0.791, 14.687], [-7.713, 0.907, 14.701], [-0.71, -0.469, 15.057], [-7.315, -2.715, 15.15], [-2.266, 1.167, 15.304], [-4.404, 0.043, 15.276], [-8.848, -0.965, 15.334], [-6.726, -6.434, 15.467], [-9.361, -3.471, 15.786], [-2.754, -1.392, 15.725], [-5.156, -2.551, 16.154], [-11.737, -4.317, 16.178], [-4.471, 2.038, 16.406], [-6.763, -4.527, 16.578], [-9.058, -5.975, 16.707], [-6.839, 0.485, 16.814], [-1.141, 0.122, 17.241], [-7.627, -2.003, 17.282], [-2.516, 1.991, 17.4], [-4.724, -4.499, 17.431], [-3.8, -0.091, 17.697], [-10.226, -2.244, 17.884], [-1.973, -1.901, 17.749], [-8.557, -3.992, 17.828], [-8.017, -7.82, 18.245], [-5.777, -1.319, 18.196], [-10.578, -4.832, 18.455], [-4.033, -2.662, 18.458], [-4.314, 2.863, 18.89], [-6.52, -3.588, 18.956], [-5.867, 0.653, 19.169], [-8.065, -5.816, 19.124], [-1.69, 1.4, 19.424], [-8.207, -0.763, 19.444], [-2.453, -1.07, 19.703], [-9.002, -3.276, 19.891], [-3.864, 0.693, 20.049], [-6.041, -5.82, 20.094], [-5.051, -1.47, 20.501], [-11.672, -3.595, 20.483], [-3.359, -3.097, 20.516], [-9.89, -5.322, 20.506], [-0.703, -0.466, 20.961], [-7.132, -2.636, 20.952], [-3.214, 2.481, 21.214], [-5.36, -4.031, 21.216]]}}, {"contact_face": "(10-10)", "contact_strains_percent": [1.7, -5.0], "area_angstrom2": 112.8, "formula": "Ga55Ni109P54Sb48", "electron_barrier_eV": 0.49, "hole_barrier_eV": 0.05, "interface_energy_J_per_m2": 0.88, "k_mesh": [4, 2, 1], "largest_force_eV_per_angstrom": 0.056, "relaxation_settled": true, "thickest_mixed_layer_angstrom": 0.0, "contact_atoms": 163, "contact_atoms_over_3.6_angstrom_from_the_semiconductors": 123, "structure_from_the_learned_potential": {"lattice_angstrom": [[4.336, 8.672, 0.0], [-8.672, 8.672, 0.0], [-4.684, -1.348, 42.251]], "species": ["Ni", "Ni", "Ni", "Ni", "Ni", "Ni", "Ni", "P", "Ni", "P", "Ni", "Ni", "Ni", "P", "P", "P", "Ni", "P", "Ni", "Ni", "Ni", "Ni", "Ni", "Ni", "P", "P", "P", "Ni", "Ni", "P", "P", "P", "Ni", "Ni", "Ni", "Ni", "Ni", "Ga", "Ga", "Ga", "Ga", "Ga", "Ga", "Sb", "Sb", "Sb", "Sb", "Sb", "Sb", "Ga", "Ga", "Ga", "Ga", "Ga", "Ga", "Sb", "Sb", "Sb", "Sb", "Sb", "Sb", "Ga", "Ga", "Ga", "Ga", "Ga", "Ga", "Sb", "Sb", "Sb", "Sb", "Sb", "Sb", "Ga", "Ga", "Ga", "Ga", "Ga", "Ga", "Sb", "Sb", "Sb", "Sb", "Sb", "Sb", "Ga", "Ga", "Ga", "Ga", "Ga", "Ga", "Sb", "Sb", "Sb", "Sb", "Sb", "Sb", "Ga", "Ga", "Ga", "Ga", "Ga", "Ga", "Sb", "Sb", "Sb", "Sb", "Sb", "Sb", "Ga", "Ga", "Ga", "Ga", "Ga", "Ga", "Sb", "Sb", "Sb", "Sb", "Sb", "Sb", "Ga", "Ga", "Ga", "Ga", "Ga", "Ga", "Sb", "Sb", "Sb", "Sb", "Sb", "Sb", "Ga", "Ga", "Ga", "Ga", "Ga", "Ga", "Ga", "P", "Ni", "Ni", "Ni", "Ni", "Ni", "P", "Ni", "P", "P", "P", "P", "Ni", "Ni", "Ni", "Ni", "Ni", "Ni", "Ni", "P", "Ni", "P", "P", "P", "P", "P", "Ni", "Ni", "Ni", "Ni", "Ni", "Ni", "Ni", "Ni", "Ni", "Ni", "Ni", "Ni", "Ni", "Ni", "Ni", "Ni", "P", "P", "P", "P", "P", "P", "Ni", "Ni", "Ni", "Ni", "Ni", "Ni", "Ni", "Ni", "Ni", "Ni", "Ni", "Ni", "P", "P", "P", "P", "P", "P", "Ni", "Ni", "Ni", "Ni", "Ni", "Ni", "Ni", "Ni", "Ni", "Ni", "Ni", "Ni", "P", "P", "P", "P", "P", "P", "Ni", "Ni", "Ni", "Ni", "Ni", "Ni", "Ni", "Ni", "Ni", "Ni", "Ni", "Ni", "P", "P", "P", "P", "P", "P", "Ni", "Ni", "Ni", "Ni", "Ni", "Ni", "Ni", "Ni", "Ni", "Ni", "Ni", "Ni", "P", "P", "P", "P", "P", "P", "Ni", "Ni", "Ni", "Ni", "Ni", "Ni"], "cartesian_positions_angstrom": [[1.157, 7.484, -15.277], [-5.327, 7.456, -15.288], [-6.387, 9.899, -15.252], [0.109, 9.924, -15.25], [-3.459, 15.73, -15.28], [-1.281, 7.075, -15.246], [-4.894, 12.877, -15.203], [3.155, 6.351, -15.222], [-2.755, 4.043, -15.181], [-3.312, 6.281, -15.2], [-3.928, 10.311, -15.167], [-0.252, 4.591, -15.09], [-2.41, 13.291, -15.067], [-0.489, 12.145, -15.044], [1.691, 3.484, -15.055], [-1.971, 9.204, -15.078], [2.606, 10.331, -15.024], [0.212, 0.559, -15.01], [-1.892, 11.018, -13.826], [3.179, 7.98, -13.767], [-3.301, 7.977, -13.771], [-4.584, 5.331, -13.721], [1.858, 5.403, -13.761], [0.385, 2.351, -13.671], [-2.179, 15.044, -13.561], [1.325, 9.129, -13.479], [-5.1, 9.286, -13.412], [-5.683, 11.392, -13.394], [-2.005, 5.55, -13.417], [-0.043, 6.434, -13.381], [-1.554, 3.372, -13.333], [-3.682, 12.192, -13.344], [-7.216, 8.543, -13.322], [-0.747, 8.536, -13.268], [-4.238, 14.379, -13.252], [0.642, 11.248, -13.219], [-5.253, 7.465, -12.183], [2.769, 6.457, -11.659], [-1.242, 10.932, -11.575], [-7.094, 10.804, -11.585], [-3.093, 6.598, -11.593], [-3.0, 14.921, -11.22], [1.74, 11.034, -11.159], [-2.029, 8.707, -10.173], [-6.482, 8.62, -10.103], [2.116, 4.327, -10.048], [2.242, 8.64, -10.036], [-2.257, 4.598, -9.851], [-2.148, 12.851, -9.864], [-4.217, 8.724, -8.554], [0.039, 8.626, -8.497], [-4.406, 12.883, -8.453], [-8.649, 8.643, -8.437], [0.009, 4.419, -8.44], [-0.03, 13.061, -8.295], [0.008, 2.186, -6.939], [0.006, 6.535, -6.873], [0.006, 10.805, -6.909], [-4.34, 6.595, -6.895], [-4.35, 10.79, -6.882], [-4.333, 15.12, -6.93], [-2.168, 15.176, -5.366], [-6.504, 10.84, -5.366], [2.168, 6.504, -5.366], [2.168, 10.84, -5.366], [-2.168, 6.504, -5.366], [-2.168, 10.84, -5.366], [-6.504, 8.672, -3.833], [-6.504, 13.008, -3.833], [2.168, 8.672, -3.833], [-2.168, 4.336, -3.833], [-2.168, 8.672, -3.833], [-2.168, 13.008, -3.833], [0.0, 13.008, -2.3], [-4.336, 8.672, -2.3], [-4.336, 13.008, -2.3], [4.336, 8.672, -2.3], [0.0, 4.336, -2.3], [0.0, 8.672, -2.3], [-4.336, 6.504, -0.766], [-4.336, 10.84, -0.766], [-4.336, 15.176, -0.766], [0.0, 2.168, -0.766], [0.0, 6.504, -0.766], [0.0, 10.84, -0.766], [2.168, 10.84, 0.766], [-2.168, 6.504, 0.766], [-2.168, 10.84, 0.766], [-2.168, 15.176, 0.766], [-6.504, 10.84, 0.766], [2.168, 6.504, 0.766], [-2.168, 4.336, 2.3], [-2.168, 8.672, 2.3], [-2.168, 13.008, 2.3], [-6.504, 8.672, 2.3], [-6.504, 13.008, 2.3], [2.168, 8.672, 2.3], [4.336, 8.672, 3.833], [0.0, 4.336, 3.833], [0.0, 8.672, 3.833], [0.0, 13.008, 3.833], [-4.336, 8.672, 3.833], [-4.336, 13.008, 3.833], [0.0, 2.168, 5.366], [0.0, 6.504, 5.366], [0.0, 10.84, 5.366], [-4.336, 6.504, 5.366], [-4.336, 10.84, 5.366], [-4.336, 15.176, 5.366], [-2.168, 15.181, 6.925], [-6.493, 10.787, 6.908], [2.174, 6.55, 6.897], [2.159, 10.81, 6.897], [-2.165, 6.495, 6.898], [-2.179, 10.852, 6.909], [-6.484, 13.01, 8.342], [-2.152, 4.309, 8.405], [-2.234, 8.669, 8.428], [-2.157, 13.011, 8.469], [2.168, 8.69, 8.502], [-6.5, 8.649, 8.523], [0.058, 4.268, 9.869], [-4.39, 13.03, 9.933], [-0.088, 8.701, 9.948], [-4.286, 4.448, 9.977], [0.003, 0.086, 10.095], [-4.319, 8.56, 10.11], [-0.219, 6.421, 11.339], [-4.267, 10.868, 11.488], [-4.424, 15.168, 11.524], [0.095, 10.897, 11.532], [0.273, 2.292, 11.602], [-4.338, 6.417, 11.784], [1.926, 6.501, 12.797], [-2.134, 11.661, 12.821], [-1.826, 2.888, 13.15], [-2.37, 14.707, 13.18], [-2.037, 5.765, 13.312], [1.065, 9.138, 13.43], [-6.11, 10.974, 13.412], [1.706, 5.053, 14.788], [-2.441, 12.936, 14.825], [-0.372, 4.338, 14.922], [-3.952, 10.04, 14.95], [-5.336, 7.17, 14.958], [1.21, 7.295, 14.972], [-3.295, 7.93, 15.029], [2.59, 10.066, 15.061], [-1.86, 10.704, 15.058], [3.31, 7.94, 15.127], [-4.72, 5.023, 15.104], [0.285, 2.224, 15.163], [-2.833, 3.921, 15.209], [-5.224, 12.399, 15.33], [-3.515, 15.452, 15.318], [-1.455, 6.803, 15.417], [-6.513, 9.788, 15.448], [0.01, 9.647, 15.522], [2.989, 6.074, 16.544], [-3.778, 13.632, 16.549], [-0.592, 11.949, 16.674], [-6.611, 7.89, 16.716], [1.333, 10.836, 16.785], [-1.572, 5.011, 16.75], [-0.082, 7.871, 16.798], [-5.14, 10.778, 16.828], [-2.087, 8.989, 16.818], [0.522, 5.702, 16.807], [-3.073, 11.51, 16.814], [0.111, 0.373, 16.84], [-3.551, 6.127, 16.82], [-4.554, 8.584, 16.872], [-1.709, 14.318, 16.844], [-0.95, 2.854, 16.938], [1.989, 8.599, 16.952], [1.504, 3.207, 17.012], [-6.523, 9.655, 18.186], [-5.058, 12.659, 18.121], [-1.493, 6.81, 18.165], [-3.676, 15.416, 18.084], [-0.046, 9.722, 18.176], [-2.952, 3.965, 18.173], [0.282, 2.07, 18.561], [1.733, 5.026, 18.47], [-3.336, 7.898, 18.516], [3.2, 7.861, 18.546], [-1.887, 10.805, 18.505], [-4.806, 5.01, 18.508], [-4.129, 10.221, 18.827], [-2.684, 13.069, 18.842], [0.91, 7.304, 18.841], [-5.6, 7.277, 18.809], [2.309, 10.272, 18.901], [-0.546, 4.462, 18.842], [-6.634, 11.628, 19.919], [-5.219, 14.536, 19.898], [-1.594, 8.734, 19.945], [-8.102, 8.732, 19.932], [-0.148, 11.633, 19.947], [-3.045, 5.86, 19.944], [-5.856, 9.337, 20.24], [-4.405, 12.238, 20.198], [-0.798, 6.441, 20.225], [-2.976, 15.111, 20.181], [0.637, 9.34, 20.238], [-2.243, 3.575, 20.233], [-4.003, 8.251, 20.57], [-2.555, 11.134, 20.576], [1.066, 5.347, 20.556], [-1.116, 14.036, 20.577], [2.505, 8.264, 20.581], [-0.378, 2.486, 20.594], [-7.043, 10.016, 21.958], [-5.594, 12.906, 21.918], [-1.983, 7.128, 21.953], [-4.149, 15.793, 21.919], [-0.535, 10.008, 21.967], [-3.432, 4.239, 21.953], [-2.613, 9.321, 21.948], [-1.169, 12.21, 21.947], [2.448, 6.434, 21.929], [-4.06, 6.435, 21.951], [-0.442, 0.651, 21.951], [1.007, 3.543, 21.946], [-4.594, 10.455, 21.95], [-3.144, 13.346, 21.957], [0.471, 7.564, 21.937], [-6.038, 7.57, 21.94], [1.914, 10.463, 21.96], [-0.975, 4.68, 21.955], [-4.002, 8.253, 23.313], [-2.552, 11.131, 23.315], [1.07, 5.367, 23.3], [-1.105, 14.028, 23.318], [2.508, 8.258, 23.315], [-0.382, 2.461, 23.326], [-5.863, 9.343, 23.692], [-4.409, 12.217, 23.64], [-0.79, 6.459, 23.664], [-2.96, 15.122, 23.639], [0.645, 9.343, 23.706], [-2.249, 3.537, 23.661], [-1.603, 8.769, 23.984], [-0.16, 11.621, 23.971], [-5.194, 14.509, 23.933], [-3.036, 5.856, 23.972], [-8.092, 8.734, 23.96], [-6.657, 11.632, 23.959], [-4.147, 10.19, 25.059], [-2.655, 13.026, 25.077], [0.898, 7.345, 25.018], [-5.61, 7.338, 25.032], [2.361, 10.202, 25.088], [-0.547, 4.442, 25.015], [-3.333, 7.898, 25.371], [-1.886, 10.759, 25.389], [1.749, 4.971, 25.335], [-4.769, 4.976, 25.37], [3.181, 7.878, 25.364], [0.278, 2.115, 25.395], [-1.456, 6.87, 25.727], [-0.042, 9.705, 25.796], [-5.081, 12.547, 25.704], [-2.932, 3.883, 25.719], [-3.632, 15.46, 25.698], [-6.552, 9.722, 25.767]]}, "structure_relaxed_in_r2scan": {"lattice_angstrom": [[4.336, 8.672, 0.0], [-8.672, 8.672, 0.0], [-4.688, -1.33, 42.218]], "species": ["Ni", "Ni", "Ni", "Ni", "Ni", "Ni", "Ni", "P", "Ni", "P", "Ni", "Ni", "Ni", "P", "P", "P", "Ni", "P", "Ni", "Ni", "Ni", "Ni", "Ni", "Ni", "P", "P", "P", "Ni", "Ni", "P", "P", "P", "Ni", "Ni", "Ni", "Ni", "Ni", "Ga", "Ga", "Ga", "Ga", "Ga", "Ga", "Sb", "Sb", "Sb", "Sb", "Sb", "Sb", "Ga", "Ga", "Ga", "Ga", "Ga", "Ga", "Sb", "Sb", "Sb", "Sb", "Sb", "Sb", "Ga", "Ga", "Ga", "Ga", "Ga", "Ga", "Sb", "Sb", "Sb", "Sb", "Sb", "Sb", "Ga", "Ga", "Ga", "Ga", "Ga", "Ga", "Sb", "Sb", "Sb", "Sb", "Sb", "Sb", "Ga", "Ga", "Ga", "Ga", "Ga", "Ga", "Sb", "Sb", "Sb", "Sb", "Sb", "Sb", "Ga", "Ga", "Ga", "Ga", "Ga", "Ga", "Sb", "Sb", "Sb", "Sb", "Sb", "Sb", "Ga", "Ga", "Ga", "Ga", "Ga", "Ga", "Sb", "Sb", "Sb", "Sb", "Sb", "Sb", "Ga", "Ga", "Ga", "Ga", "Ga", "Ga", "Sb", "Sb", "Sb", "Sb", "Sb", "Sb", "Ga", "Ga", "Ga", "Ga", "Ga", "Ga", "Ga", "P", "Ni", "Ni", "Ni", "Ni", "Ni", "P", "Ni", "P", "P", "P", "P", "Ni", "Ni", "Ni", "Ni", "Ni", "Ni", "Ni", "P", "Ni", "P", "P", "P", "P", "P", "Ni", "Ni", "Ni", "Ni", "Ni", "Ni", "Ni", "Ni", "Ni", "Ni", "Ni", "Ni", "Ni", "Ni", "Ni", "Ni", "P", "P", "P", "P", "P", "P", "Ni", "Ni", "Ni", "Ni", "Ni", "Ni", "Ni", "Ni", "Ni", "Ni", "Ni", "Ni", "P", "P", "P", "P", "P", "P", "Ni", "Ni", "Ni", "Ni", "Ni", "Ni", "Ni", "Ni", "Ni", "Ni", "Ni", "Ni", "P", "P", "P", "P", "P", "P", "Ni", "Ni", "Ni", "Ni", "Ni", "Ni", "Ni", "Ni", "Ni", "Ni", "Ni", "Ni", "P", "P", "P", "P", "P", "P", "Ni", "Ni", "Ni", "Ni", "Ni", "Ni", "Ni", "Ni", "Ni", "Ni", "Ni", "Ni", "P", "P", "P", "P", "P", "P", "Ni", "Ni", "Ni", "Ni", "Ni", "Ni"], "cartesian_positions_angstrom": [[1.161, 7.493, -15.315], [-5.328, 7.424, -15.324], [-6.367, 9.897, -15.252], [0.119, 9.914, -15.234], [-3.469, 15.723, -15.265], [-1.281, 7.066, -15.235], [-4.906, 12.856, -15.215], [3.148, 6.343, -15.201], [-2.757, 4.033, -15.178], [-3.308, 6.273, -15.193], [-3.914, 10.316, -15.175], [-0.266, 4.581, -15.121], [-2.427, 13.294, -15.082], [-0.486, 12.132, -15.025], [1.684, 3.477, -15.031], [-1.968, 9.2, -15.018], [2.616, 10.33, -14.994], [0.233, 0.554, -14.978], [-1.88, 11.034, -13.805], [3.182, 7.983, -13.776], [-3.316, 7.948, -13.758], [-4.615, 5.329, -13.756], [1.823, 5.424, -13.764], [0.393, 2.34, -13.652], [-2.199, 15.045, -13.538], [1.312, 9.121, -13.456], [-5.093, 9.298, -13.381], [-5.684, 11.387, -13.398], [-2.032, 5.543, -13.434], [-0.079, 6.428, -13.309], [-1.511, 3.397, -13.313], [-3.685, 12.16, -13.336], [-7.211, 8.551, -13.291], [-0.755, 8.521, -13.251], [-4.263, 14.332, -13.266], [0.678, 11.269, -13.218], [-5.234, 7.452, -12.19], [2.765, 6.462, -11.664], [-1.213, 10.944, -11.555], [-7.031, 10.845, -11.554], [-3.067, 6.594, -11.57], [-3.041, 14.918, -11.211], [1.692, 11.026, -11.12], [-2.005, 8.707, -10.174], [-6.471, 8.623, -10.124], [2.108, 4.358, -10.032], [2.256, 8.627, -10.045], [-2.267, 4.6, -9.833], [-2.155, 12.846, -9.867], [-4.204, 8.74, -8.572], [0.055, 8.628, -8.493], [-4.408, 12.882, -8.444], [-8.638, 8.641, -8.44], [-0.005, 4.42, -8.423], [-0.045, 13.07, -8.286], [0.009, 2.185, -6.936], [0.008, 6.54, -6.867], [0.006, 10.808, -6.906], [-4.34, 6.611, -6.895], [-4.351, 10.788, -6.878], [-4.333, 15.119, -6.934], [-2.168, 15.176, -5.366], [-6.504, 10.84, -5.366], [2.168, 6.504, -5.366], [2.168, 10.84, -5.366], [-2.168, 6.504, -5.366], [-2.168, 10.84, -5.366], [-6.504, 8.672, -3.833], [-6.504, 13.008, -3.833], [2.168, 8.672, -3.833], [-2.168, 4.336, -3.833], [-2.168, 8.672, -3.833], [-2.168, 13.008, -3.833], [0.0, 13.008, -2.3], [-4.336, 8.672, -2.3], [-4.336, 13.008, -2.3], [4.336, 8.672, -2.3], [0.0, 4.336, -2.3], [0.0, 8.672, -2.3], [-4.336, 6.504, -0.766], [-4.336, 10.84, -0.766], [-4.336, 15.176, -0.766], [0.0, 2.168, -0.766], [0.0, 6.504, -0.766], [0.0, 10.84, -0.766], [2.168, 10.84, 0.766], [-2.168, 6.504, 0.766], [-2.168, 10.84, 0.766], [-2.168, 15.176, 0.766], [-6.504, 10.84, 0.766], [2.168, 6.504, 0.766], [-2.168, 4.336, 2.3], [-2.168, 8.672, 2.3], [-2.168, 13.008, 2.3], [-6.504, 8.672, 2.3], [-6.504, 13.008, 2.3], [2.168, 8.672, 2.3], [4.336, 8.672, 3.833], [0.0, 4.336, 3.833], [0.0, 8.672, 3.833], [0.0, 13.008, 3.833], [-4.336, 8.672, 3.833], [-4.336, 13.008, 3.833], [0.0, 2.168, 5.366], [0.0, 6.504, 5.366], [0.0, 10.84, 5.366], [-4.336, 6.504, 5.366], [-4.336, 10.84, 5.366], [-4.336, 15.176, 5.366], [-2.167, 15.186, 6.923], [-6.492, 10.79, 6.906], [2.174, 6.556, 6.897], [2.16, 10.808, 6.893], [-2.163, 6.497, 6.895], [-2.18, 10.86, 6.908], [-6.48, 13.016, 8.332], [-2.148, 4.307, 8.388], [-2.224, 8.674, 8.428], [-2.157, 13.019, 8.466], [2.176, 8.692, 8.509], [-6.484, 8.653, 8.53], [0.063, 4.263, 9.847], [-4.388, 13.046, 9.927], [-0.079, 8.717, 9.959], [-4.277, 4.445, 9.954], [0.019, 0.092, 10.091], [-4.298, 8.56, 10.114], [-0.226, 6.417, 11.326], [-4.237, 10.886, 11.484], [-4.427, 15.177, 11.536], [0.13, 10.926, 11.532], [0.285, 2.3, 11.611], [-4.323, 6.396, 11.78], [1.914, 6.518, 12.789], [-2.09, 11.68, 12.827], [-1.833, 2.89, 13.146], [-2.354, 14.728, 13.175], [-2.014, 5.747, 13.29], [1.13, 9.096, 13.43], [-6.093, 10.958, 13.388], [1.686, 5.014, 14.789], [-2.423, 12.959, 14.84], [-0.387, 4.338, 14.919], [-3.975, 10.052, 14.944], [-5.334, 7.17, 14.986], [1.206, 7.214, 15.007], [-3.3, 7.948, 15.02], [2.6, 10.102, 15.073], [-1.863, 10.677, 15.054], [3.29, 7.964, 15.109], [-4.711, 5.041, 15.122], [0.287, 2.239, 15.182], [-2.836, 3.894, 15.251], [-5.229, 12.418, 15.331], [-3.536, 15.448, 15.314], [-1.486, 6.797, 15.419], [-6.517, 9.814, 15.456], [0.024, 9.63, 15.495], [2.987, 6.077, 16.592], [-3.776, 13.643, 16.536], [-0.602, 11.94, 16.657], [-6.618, 7.894, 16.696], [1.334, 10.823, 16.772], [-1.577, 5.02, 16.748], [-0.076, 7.862, 16.778], [-5.135, 10.784, 16.821], [-2.082, 8.989, 16.807], [0.512, 5.683, 16.843], [-3.081, 11.517, 16.804], [0.111, 0.387, 16.853], [-3.556, 6.117, 16.861], [-4.556, 8.587, 16.884], [-1.703, 14.32, 16.881], [-0.948, 2.873, 16.957], [1.987, 8.605, 16.936], [1.518, 3.225, 17.025], [-6.512, 9.667, 18.169], [-5.03, 12.654, 18.12], [-1.478, 6.822, 18.161], [-3.656, 15.415, 18.081], [-0.032, 9.716, 18.156], [-2.95, 3.953, 18.164], [0.284, 2.075, 18.568], [1.744, 5.006, 18.492], [-3.337, 7.884, 18.526], [3.198, 7.839, 18.525], [-1.883, 10.787, 18.491], [-4.802, 4.991, 18.534], [-4.124, 10.222, 18.83], [-2.668, 13.053, 18.89], [0.916, 7.308, 18.857], [-5.61, 7.286, 18.847], [2.315, 10.269, 18.906], [-0.549, 4.466, 18.871], [-6.653, 11.651, 19.892], [-5.222, 14.543, 19.883], [-1.608, 8.758, 19.906], [-8.106, 8.737, 19.897], [-0.153, 11.633, 19.927], [-3.056, 5.868, 19.927], [-5.865, 9.331, 20.227], [-4.413, 12.235, 20.209], [-0.807, 6.448, 20.224], [-2.985, 15.11, 20.187], [0.633, 9.345, 20.227], [-2.26, 3.578, 20.231], [-4.008, 8.246, 20.585], [-2.558, 11.133, 20.579], [1.063, 5.364, 20.574], [-1.119, 14.043, 20.6], [2.505, 8.264, 20.575], [-0.395, 2.486, 20.602], [-7.061, 10.028, 21.939], [-5.616, 12.924, 21.915], [-2.001, 7.137, 21.945], [-4.169, 15.804, 21.914], [-0.555, 10.023, 21.952], [-3.454, 4.249, 21.951], [-2.621, 9.328, 21.93], [-1.18, 12.212, 21.94], [2.441, 6.443, 21.931], [-4.067, 6.439, 21.957], [-0.448, 0.651, 21.937], [0.996, 3.549, 21.933], [-4.612, 10.47, 21.931], [-3.164, 13.35, 21.944], [0.457, 7.577, 21.919], [-6.054, 7.581, 21.939], [1.897, 10.468, 21.954], [-0.997, 4.69, 21.958], [-4.0, 8.268, 23.29], [-2.557, 11.133, 23.296], [1.065, 5.367, 23.28], [-1.112, 14.026, 23.296], [2.508, 8.26, 23.291], [-0.382, 2.465, 23.295], [-5.874, 9.338, 23.67], [-4.42, 12.218, 23.627], [-0.796, 6.463, 23.653], [-2.965, 15.13, 23.631], [0.637, 9.335, 23.684], [-2.257, 3.537, 23.65], [-1.6, 8.774, 23.969], [-0.174, 11.63, 23.979], [-5.194, 14.518, 23.947], [-3.043, 5.87, 23.988], [-8.098, 8.751, 23.968], [-6.665, 11.63, 23.957], [-4.15, 10.2, 25.008], [-2.673, 13.041, 25.032], [0.924, 7.33, 24.991], [-5.581, 7.325, 25.008], [2.344, 10.221, 25.019], [-0.553, 4.443, 24.984], [-3.322, 7.902, 25.355], [-1.883, 10.739, 25.375], [1.738, 4.956, 25.322], [-4.778, 4.966, 25.35], [3.19, 7.864, 25.344], [0.28, 2.085, 25.367], [-1.43, 6.886, 25.718], [-0.028, 9.691, 25.778], [-5.073, 12.539, 25.694], [-2.927, 3.89, 25.711], [-3.603, 15.482, 25.697], [-6.528, 9.719, 25.754]]}}], "notes_on_the_results": {"notes": ["the search could add or remove atoms at the chemical potentials given, as if from a reservoir, and the interface energy includes what that gained; had the two crystals been their only source, with pure elements left over, the same cells would give 1.02 J/m², or less if those elements reacted in turn", "the calculated gap is 0.2 to 0.4 eV narrower than the measured one"]}, "run_times": ["structure search with the learned potential PET-MAD, 6 runs (143 to 266 atoms): 672 to 1,859 s each on 16 vCPUs (AMD EPYC, Intel Xeon).", "r²SCAN relaxation in our DFT code, 2 runs (143 to 144 atoms): 167 to 232 s each on 16 vCPUs (AMD EPYC, Intel Xeon).", "r²SCAN single point in our DFT code (144 atoms): 1,205 s on 16 vCPUs (Intel Xeon).", "r²SCAN relaxation in our DFT code, 2 runs (208 to 266 atoms): 193 to 291 s each on 60 vCPUs (AMD EPYC).", "r²SCAN single point in our DFT code, 2 runs (208 to 266 atoms): 260 to 291 s each on 60 vCPUs (AMD EPYC, Intel Xeon).", "r²SCAN single point in our DFT code (143 atoms): 161 s on 16 vCPUs (AMD EPYC)."]}